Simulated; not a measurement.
{"formula": "Mg2GaSi", "space_group": "P2_1/m", "property": "plasma frequency and Fermi velocity", "method": {"name": "r²SCAN", "program": "The DFT code and BoltzTraP2 26.3.1", "known_error": "In our tests on 28 metals, its plasma frequencies missed the measured ones by 13% in the median and were mostly too high, most of all in the magnets Fe and FeSn, at 1.7 and 2.6 times the measured."}, "notes": ["BoltzTraP2 interpolated the bands from 982 irreducible k-points. The sums over the Fermi surface are at 300 K, without spin–orbit coupling. The plasma frequency is Drude's, unscreened. All electrons are taken to have one mean free path λ, which isn't calculated. Correlations that make electrons heavier are left out."], "values": {"plasma_frequency_eV": 4.98, "rms_fermi_velocity_1e5_m_per_s": 9.98, "resistivity_times_mean_free_path_1e-16_ohm_m2": 20.4, "lowest_plasma_frequency_eV": 3.97, "highest_plasma_frequency_eV": 5.81, "resistivity_times_mean_free_path_along_best_axis_1e-16_ohm_m2": 16.2, "resistivity_times_mean_free_path_along_worst_axis_1e-16_ohm_m2": 28.5}, "structure": {"cell": {"a": 5.194, "b": 3.915, "c": 7.784, "beta": 104.09}, "sites": [["Mg", "2e", 0.2008, 0.25, 0.4293], ["Mg", "2e", 0.7113, 0.25, 0.9317], ["Ga", "2e", 0.6263, 0.25, 0.2895], ["Si", "2e", 0.1387, 0.25, 0.7896]], "relaxed_in": "r²SCAN", "starting_structure": "a calculated one from the Alexandria database"}, "ground_state": {"method": "r²SCAN", "program": "dft", "energy_above_hull_meV_per_atom": 54, "magnetic_order": "none"}, "notes_on_the_results": {"notes": ["The plasma frequency is 5.81 eV along [101], 4.98 along b and 3.97 at 23° from [10−1], with a root mean square of 4.98. On their own k-mesh, these sums have 0.18 states per eV and atom at the Fermi level.", "The resistivity times λ is 16.2 × 10⁻¹⁶ Ω m² along [101], 20.0 along b and 28.5 at 23° from a, with a harmonic mean of 20.4.", "The remaining notes are on the crystal's structure and ground state.", "Another structure of this formula, one built by analogy with a form of Ca₂GaSi, in space group Amm2, lies 7 meV per atom below the crystal."]}, "run_times": {"this_property": ["r²SCAN single point with band energies, 5 runs (8 atoms, 280 k-points): from 6 s (bands at 140 k-points) to 17 s (bands at 320 k-points) on 16 vCPUs, summing to 48 s.", "BoltzTraP2, band interpolation and Boltzmann transport, 3 runs (8 atoms): from 8 s (7 bands, 140 irreducible k-points) to 12 s (7 bands, 982 irreducible k-points) on 4 vCPUs, summing to 31 s.", "Together these used 15 vCPU-minutes."]}}